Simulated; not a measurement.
{"formula": "PbTe2", "space_group": "Pnnm", "property": "large polarons", "method": {"name": "r²SCAN+rVV10, by Fröhlich's model and Feynman's solution of it, from the band masses, the Born charges and the vibrations at Γ, with the response to a field in r²SCAN", "program": "dft", "known_error": "In our tests on six simple semiconductors and halides, the electrons' coupling lay within 20% of the value that follows from measurements in five (listed by Devreese, arXiv:cond-mat/0004497) and was half of it in CuCl (whose measured phonon we took from memory), and holes, edges of d or f bands and compounds of Pb, Bi or Po weren't tested."}, "notes": ["Spin–orbit coupling is left out. Where an edge is made of the levels of Pb or Te, other than s levels, it can change that carrier's mass severalfold, and the other values change with the mass.", "Masses are in electron masses, at the polar phonons' energy from each band edge, and α is the Fröhlich coupling. The model leaves out short-range forces, which can trap a carrier whatever its α.", "Here k is in the reciprocal vectors of the cell that is given.", "The remaining notes are on the crystal's structure and ground state.", "Without spin–orbit coupling, the gap in r²SCAN+rVV10 of a compound of Pb, Bi or Po can be far wider than the real one, as it is in PbTe and Bi₂Te₃.", "With spin–orbit coupling a gap in r²SCAN+rVV10 is usually too narrow, so it needn't be nearer the real one than the gap without."], "caution": "Some of these results are doubtful; see the notes after them.", "values": {"electron_frohlich_coupling": null, "electron_polaron_binding_meV": null, "electron_polaron_mass_m_e": null, "hole_frohlich_coupling": null, "hole_polaron_binding_meV": null, "hole_polaron_mass_m_e": null, "mean_longitudinal_polar_phonon_meV": null}, "structure": {"cell": {"a": 6.124, "b": 7.969, "c": 4.711}, "sites": [["Pb", "2a", 0, 0, 0], ["Te", "4g", 0.1666, 0.3838, 0]], "relaxed_in": "r²SCAN+rVV10", "starting_structure": "a calculated one from the Alexandria database"}, "ground_state": {"method": "r²SCAN+rVV10", "program": "dft", "energy_above_hull_meV_per_atom": 108, "magnetic_order": "none"}, "notes_on_the_results": {"notes": ["A polar vibration is so soft that the coupling depends on small errors in the forces. The lowest polar one lies at 9 cm⁻¹, and its kinetic energy is 89% Te and 11% Pb. Adding (2.5 meV)² to the square of each vibration's energy changes the coupling by more than our limit of 8%.", "ε∞ is 15.65 and ε₀ is too large to be sure of, and 1/ε∞ − 1/ε₀, as a mean over directions, is 0.0404. The longitudinal polar modes that screen most lie between 2 and 13 meV. One mean stands for them only roughly. Of all this, only ε∞ counts as a value.", "Electrons, at a point near k = (0.44, 0, 0): the conductivity mass is 0.52, and α uses ⟨√m⟩² = 0.53. Summed over the polar modes, α is 1.43, and with a mean phonon of 7 meV the length √(ħ/2mω) is 31.9 Å. The polaron is bound by 10.3 meV, and its mass is 0.68. Another valley at a point near k = (0, 0, 0.41), 0.05 eV further from the gap, is left out. None of these numbers for the electrons counts as a value, since they rest on that soft vibration.", "Holes, at a point near k = (0, 0, 0.04): the conductivity mass is 0.57, and α uses ⟨√m⟩² = 0.83. Summed over the polar modes, α is 1.89, and with a mean phonon of 7 meV the length √(ħ/2mω) is 25.2 Å. The polaron is bound by 14.0 meV, and its mass is 0.97. With the band's anisotropy, the coupling is taken to add to the polaron's mass as α = 2.64 would in a round band. By direction and band, the masses run from about 0.22 to 5.0 or more, so one mass stands for them only roughly. Another valley at the zone-boundary point k = (0.5, 0, 0.5), 0.10 eV further from the gap, is left out. None of these numbers for the holes counts as a value, since they rest on that soft vibration.", "The lowest vibration at Γ, at 4 cm⁻¹, is too near zero to tell whether the crystal would distort.", "With so narrow a calculated gap, ε∞ and a light band's mass can be far off, and the polarons' values with them.", "The remaining notes are on the crystal's structure and ground state.", "Another structure of this formula, one built by analogy with a form of PbSe₂, in space group I4/mcm, lies 58 meV per atom below the crystal."]}, "run_times": {"this_property": ["r²SCAN+rVV10 finite-difference Γ-point phonons with their ground state, 2 runs (6 atoms): 50 s (168 k-points) and 3.4 min (630 k-points) on 16 vCPUs (Intel Xeon).", "r²SCAN DFPT permittivity and Born charges with their ground state (6 atoms, 168 k-points, further k-points of its own for the field's response): 30 s on 16 vCPUs (AMD EPYC).", "r²SCAN+rVV10 single point with band energies, 2 runs (6 atoms, 96 k-points): 9 s (bands at 106 k-points) and 16 s (bands at 99 k-points) on 16 vCPUs (Intel Xeon).", "r²SCAN+rVV10 single point with band energies, 7 runs (6 atoms, 96 k-points): from 7 s (bands at 1 k-point) to 22 s (bands at 27 k-points) on 4 vCPUs (Intel Xeon), summing to 76 s.", "Together these used 87 vCPU-minutes."]}}